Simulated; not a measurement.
{"formula": "ZrCuGa", "space_group": "P6_3/mmc", "property": "optical response and colour of a metal", "method": {"name": "r²SCAN", "program": "dft", "known_error": "In our tests on 21 metals, its reflectance near 633 nm missed the measured one by 4 percentage points in the median, but by 19 to 28 in copper, TiN and AuAl₂, and in an earlier test by 38 in VN."}, "notes": ["The spectrum is that of independent particles, without local fields or spin–orbit coupling. The free electrons' damping isn't calculated, but taken as 0.1 eV. The transitions between bands are smeared by 0.1 eV, and their lifetimes, which would smooth peaks and dips, are left out.", "A reflectance is a flat surface's at normal incidence, and the colour is that of its mirror reflection in daylight. They and ε are means over polarisations. The film is free-standing and has that mean ε, and the sunlight is AM1.5G. The sphere is far smaller than the wavelength, and a value for a range is a mean over photon energy.", "r²SCAN puts the filled d bands of Cu too high, so any transitions from them begin too low, in a true metal by some tenths of an eV.", "The lowest plasmon is taken as the first energy at which ε₁ rises through zero with an ε₂ under 2, or under 5 if that zero is sharp. The strongest peak of energy loss can lie far higher. Over 8 eV ε₁ often grazes zero, so the plasmon can be many eV wide, and another zero could have counted. Its energy hasn't been tested against measurement.", "The remaining notes are on the crystal's structure and ground state.", "A crystal with this formula and space group has been made, but this one began from another, predicted structure, and needn't have the same arrangement of atoms."], "structure": {"cell": {"a": 4.461, "c": 5.637}, "sites": [["Zr", "2c", "1/3", "2/3", 0.25], ["Cu", "2d", "1/3", "2/3", 0.75], ["Ga", "2a", 0, 0, 0]], "relaxed_in": "r²SCAN", "starting_structure": "a calculated one from the Alexandria database"}, "values": {"unscreened_plasma_energy_of_free_electrons_eV": 3.36, "least_unscreened_plasma_energy_over_polarisations_eV": 2.96, "polarisation_of_plasmon_and_onset": "across c", "lowest_plasmon_eV": 15.18, "interband_onset_eV": null, "reflectance_percent": {"450 nm": 49, "550 nm": 52, "633 nm": 55, "650 nm": 55}, "permittivity_at_633_nm": {"ε1": 3.6, "ε2": 24}, "interband_ε2": {"0.5 eV": 43, "0.75 eV": 30, "1 eV": 26, "1.25 eV": 22, "1.5 eV": 22, "2 eV": 24, "3 eV": 18, "5 eV": 11}, "colour_CIELAB": {"L*": 77, "a*": 2, "b*": 3, "C*": 4}, "sunlight_absorbed_by_an_opaque_piece_percent": 46, "daylight_through_a_10_nm_film_percent": 22, "width_of_hyperbolic_range_eV": 0.0, "absorption_of_a_small_sphere_in_water_um2_per_um3": {"400 to 700 nm": 12, "700 to 1350 nm": 4.7}, "mean_interband_ε2_from_800_to_2500_nm": 27}, "ground_state": {"method": "r²SCAN", "program": "dft", "energy_above_hull_meV_per_atom": 115, "magnetic_order": "none"}, "notes_on_the_results": {"notes": ["The free electrons' plasma energy is 3.36 eV (3.5 across c and 3.0 along c). The plasmon is given for light polarised across c, where the crystal conducts best. That polarisation's ε₁ first rises through zero at 0.93 eV, but with an ε₂ of 24 that is too damped to count as a plasmon. The lowest zero that is sharp, or has little loss, is the plasmon at 15.18 eV.", "For light polarised across c, the ε₂ of the transitions between bands is already over 1 at 0.3 eV, the lowest energy that is looked at, so no onset is given. A clear window, in which it stays under 1 just above the plasmon, is looked for only where the plasmon lies under 5 eV.", "The absorption of a small sphere of it in water has no strong, clear peak between 0.5 and 5 eV, but rises to 43 μm² per μm³ by 5 eV. The sphere's plasmon needs ε₁ near −3.5 and a small ε₂.", "From 4.40 eV to 5.65 eV, ε₁ is negative for one polarisation and positive for another, and that is the widest of several such stretches. But to count as hyperbolic it has to be larger in size than ε₂ in both, and no such range is 0.05 eV wide. Within that stretch it comes nearest at 4.84 eV, where ε is −2.4 + 12i across c and 2.0 + 8.9i along c.", "The remaining notes are on the crystal's structure and ground state.", "The crystal lies 115 meV per atom above another structure of this formula, one built by analogy with a form of ZrAuGa, in space group P-6m2."]}, "run_times": {"this_property": ["r²SCAN single point with independent-particle optics (6 atoms, 800 k-points, 85 bands, k·p interpolation between the k-points): 53 s on 4 vCPUs (Intel Xeon)."]}}